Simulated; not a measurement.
{"formula": "Y3CuGeSe7", "space_group": "P6_3", "property": "point defect", "of": {"defect": "Al on Ge's site"}, "method": {"name": "r²SCAN supercell at one k-point, searched from several starting structures in PBEsol, corrected for its size, and set against HSE06's band edges", "program": "VASP 6.6.1, with our DFT code for the band edges and the permittivity, and pydefect 0.10.1 for the correction", "known_error": "Twenty-four acceptors' levels were 0.26 eV from measured ones on average, and mostly too deep; formation energies were 0.5 eV off for Schottky and Frenkel pairs, nearly all in halides, and a like calculation of neutral oxygen vacancies was 0.8 eV off."}, "notes": ["Charges from +1 to −1 were calculated, in a supercell of 48 atoms whose images lie 10.3 Å apart. There, at one mean-value k-point, away from Γ, VASP relaxed eight defect structures with PBEsol, and then, with r²SCAN, the best at each charge that the defect held. A relaxation stops, often at its first step in the second functional, once it is predicted to gain under 4 meV more in the first or 8 meV in the second, and that gain is counted. One that runs out of steps may have up to 50 meV left. The size correction (after Kumagai and Oba) uses a static permittivity of 16.2 to 16.9 by axis.", "Only the nearest neighbours are listed, so longer bonds may be left out.", "The remaining notes are on the crystal's structure and ground state.", "r²SCAN puts Cu's and Ag's filled d levels too high, so such a compound's gap is typically 0.6 to 1.1 eV too narrow, and can close."], "structure": {"cell": {"a": 10.267, "c": 6.18}, "sites": [["Y", "6c", 0.1406, 0.3573, 0], ["Cu", "2a", 0, 0, 0.4282], ["Ge", "2b", "1/3", "2/3", 0.5832], ["Se", "2b", "1/3", "2/3", 0.2038], ["Se", "6c", 0.0938, 0.5724, 0.7456], ["Se", "6c", 0.1064, 0.2615, 0.4491]], "relaxed_in": "r²SCAN", "starting_structure": "a calculated one from the Materials Project"}, "values": {"host_band_gap_eV": 2.06, "stable_charges": [0, -1], "transition_levels": [{"charges": "0/-1", "above_valence_band_eV": 0.04, "below_conduction_band_eV": 2.02, "kind": "shallow acceptor"}], "formation_energy_with_fermi_level_at_valence_band_top_eV": {"0": 1.24, "-1": 1.28}, "formation_energy_with_fermi_level_in_mid_gap_eV": 0.25, "growth_for_these_energies": {"favours_the_defect": "most", "chemical_potentials_from_elements_at_0_K_eV": {"Al": -1.89, "Ge": 0.0}, "in_equilibrium_with": ["the phases into which the crystal would decompose, in its place", "elemental Ge", "solid GeSe₂ from the Materials Project", "solid Cu₅Ge₂Se₇ (structure by analogy)", "solid CuAlGeSe₄ from the Materials Project"]}}, "ground_state": {"method": "r²SCAN", "program": "our DFT code", "energy_above_hull_meV_per_atom": 9, "magnetic_order": "none"}, "notes_on_the_results": {"notes": ["Aligned by the mean electrostatic potential, HSE06's valence-band top lies 0.40 eV below r²SCAN's, and its conduction-band bottom 0.17 eV above r²SCAN's, whose gap is 1.49 eV with the supercell's settings. Unless it is said below, a deep level stays put while those edges move, so its depth changes by that edge's shift.", "The level (0/−1) is shallow: no deeper state of its hole was found by a search that began in PBEsol, and a hydrogen-like model with a calculated band mass of 0.8 free-electron masses binds it by roughly 0.04 eV.", "At a charge of −1, it has 4 Se at 2.34 to 2.38 Å, where Ge had 4 Se at 2.36 Å.", "These energies put the crystal 9 meV per atom above its competing phases of other formulas, which is within the functional's error, so it is taken as level with them, which narrows the chemical potentials' range or fixes them.", "With the Fermi level less than 0.78 eV below the conduction-band bottom its energy is below zero, so it would form until it had pushed the Fermi level back."]}, "run_times": {"this_property": ["Our DFT code, r²SCAN single point (24 atoms, 36 k-points): 33 s on 4 vCPUs (AMD EPYC).", "Our DFT code, HSE06 single point with band energies (24 atoms, 45 k-points, bands at 2 k-points): 3.8 min on 32 vCPUs (AMD EPYC).", "Our DFT code, r²SCAN single point with band energies (24 atoms, 45 k-points, bands at 4 k-points): 33 s on 4 vCPUs (AMD EPYC).", "Our DFT code, r²SCAN DFPT Γ-point phonons, permittivity and Born charges with their ground state (24 atoms, 45 k-points, further k-points of its own for the field's response): 3.3 min on 16 vCPUs (AMD EPYC).", "pydefect, finite-size charge corrections, 8 runs: 2 to 3 s each on 4 vCPUs (Intel Xeon), summing to 17 s.", "Its runs, timed or not, include those on the perfect crystal, and any on an element, but not those behind its hull of competing phases."]}}